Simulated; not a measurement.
{"formula": "Sr3Ta6Si4O26", "space_group": "P-62m", "property": "point defect", "of": {"defect": "Si vacancy"}, "method": {"name": "r²SCAN supercell at one k-point, searched from several starting structures in PBEsol, corrected for its size, and set against HSE06's band edges", "program": "VASP 6.6.1, with our DFT code for the band edges and the permittivity, our DFT code for the search for higher spins, and pydefect 0.10.1 for the correction"}, "notes": ["Charges from +4 to −4 were calculated, in a supercell of 117 atoms whose images lie 11.7 Å apart. There, at one mean-value k-point, away from Γ, VASP relaxed 62 defect structures with PBEsol, and then, with r²SCAN, the best at each charge that the defect held. A relaxation stops, often at its first step in the second functional, once it is predicted to gain under 4 meV more in the first or 8 meV in the second, and that gain is counted. One that runs out of steps may have up to 50 meV left. The size correction (after Kumagai and Oba) uses a static permittivity of 30 to 71 by axis.", "At a charge of −2 or above, the vacancy's holes can bond the anions around it in many ways. So further starting structures brought those anions together, or moved one towards the empty site. The most promising new structures, if any, were also relaxed in r²SCAN, and count where it finds them clearly lower. A still lower one isn't ruled out.", "The remaining notes are on the crystal's structure and ground state.", "In a wide-gap oxide of Ti, V, Nb, Ta, Mo or W, the gap in r²SCAN is typically 0 to 15% below the measured edge of absorption, by our tests."], "caution": "Some of these results are doubtful; see the notes after them.", "values": {"host_band_gap_eV": 4.71, "stable_charges": null, "transition_levels": [{"charges": "+4/+3", "above_valence_band_eV": 0.73, "below_conduction_band_eV": 3.98}, {"charges": "+3/+2", "above_valence_band_eV": 1.57, "below_conduction_band_eV": 3.14}, {"charges": "+2/0", "above_valence_band_eV": 1.79, "below_conduction_band_eV": 2.91}, {"charges": "0/-2", "above_valence_band_eV": null, "below_conduction_band_eV": null}, {"charges": "-2/-3", "above_valence_band_eV": null, "below_conduction_band_eV": null}, {"charges": "-3/-4", "above_valence_band_eV": 2.48, "below_conduction_band_eV": 2.23}], "formation_energy_with_fermi_level_at_valence_band_top_eV": {"+4": 0.19, "+3": 0.92, "+2": 2.49, "+1": 4.29, "0": 6.08, "-1": 8.39, "-2": null, "-3": 12.63, "-4": 15.11}, "formation_energy_with_fermi_level_in_mid_gap_eV": null, "growth_for_these_energies": {"favours_the_defect": "most", "chemical_potentials_from_elements_at_0_K_eV": {"Si": -6.86}, "in_equilibrium_with": ["O₂ gas at 1000 K and 1 bar", "solid SiO₂ from the Materials Project"]}, "opposite_growth": {"chemical_potentials_from_elements_at_0_K_eV": {"Si": -0.66}, "in_equilibrium_with": ["solid SiO₂ from the Materials Project", "solid SrTa₂O₆ from the Materials Project", "solid Ta₅Si₃ from the Materials Project", "solid SrSiO₃ from the Materials Project"], "adds_to_formation_energy_eV": 6.21}, "unpaired_electrons": {"+4": 2, "+3": 1, "+2": 0, "0": 0, "-2": 0, "-3": 1, "-4": 0}}, "structure": {"cell": {"a": 8.932, "c": 7.633}, "sites": [["Sr", "3f", 0.3993, 0, 0], ["Ta", "6i", 0.7616, 0, 0.255], ["Si", "4h", "1/3", "2/3", 0.2891], ["O", "2d", "1/3", "2/3", 0.5], ["O", "3f", 0.7848, 0, 0], ["O", "3g", 0.713, 0, 0.5], ["O", "6i", 0.187, 0, 0.2713], ["O", "12l", 0.1774, 0.6868, 0.2061]], "relaxed_in": "r²SCAN", "starting_structure": "a measured one from the Crystallography Open Database"}, "ground_state": {"method": "r²SCAN", "program": "our DFT code", "energy_above_hull_meV_per_atom": 5, "magnetic_order": "none"}, "notes_on_the_results": {"notes": ["Aligned by the mean electrostatic potential, HSE06's valence-band top lies 0.74 eV below r²SCAN's, and its conduction-band bottom 0.26 eV above r²SCAN's, whose gap is 3.70 eV with the supercell's settings. These values leave out spin–orbit coupling, which narrows the ground state's gap by 0.04 eV. Unless it is said below, a deep level stays put while those edges move, so its depth changes by that edge's shift.", "The level (+2/0) takes more than one electron at once, but there the charge +1 lies 0.01 eV higher, so near that a negative U isn't shown.", "At a charge of −4, its 4 nearest O (at first 1.62 Å away) move by up to 0.3 Å outwards. At a charge of −3, with one unpaired electron and 84% of the atoms' spin on one O, its 4 nearest O (at first 1.62 Å away) move about 0.2 Å outwards. At a charge of 0, one O atom nearby moves 1.8 Å, into the empty site, and then has 2 O at 1.44 to 1.48 Å. At a charge of +2, one O atom nearby moves 1.8 Å, into the empty site, and then has 2 O at 1.44 to 1.49 Å, and 5 atoms have between them formed 3 O–O bonds of 1.44 to 1.51 Å. At a charge of +3, with one unpaired electron and 83% of the atoms' spin on two O, one O atom nearby moves 1.9 Å, into the empty site, and then has 2 O at 1.30 to 1.43 Å, and 5 atoms have between them formed 3 O–O bonds of 1.30 to 1.50 Å.", "At a charge of −2 it or the atoms near it can rearrange, but the best such structure that was found misses being stable by 0.33 eV where it comes nearest: one O atom nearby moves 1.1 Å, and then has 1 O at 1.44 Å, while 5 other O atoms move 0.6 to 0.8 Å.", "These energies put the crystal 5 meV per atom above its competing phases of other formulas, which is within the functional's error, so it is taken as level with them, which narrows the chemical potentials' range or fixes them.", "Where a closed shell's last filled and first empty orbitals lay close in energy and were at least partly localised, our DFT code relaxed it in r²SCAN both without spin and as a triplet. For the charge of +4, where they lay 0.06 eV apart, the triplet was then relaxed in VASP too, and there it lies 0.56 eV lower than the closed shell, and so takes its place. No state with opposed spins and no net moment was sought.", "At a charge of 0 the defect can capture an electron from the conduction-band bottom, which frees 2.39 eV. Its luminescence isn't settled, since with the atoms held the charge of −1 didn't stay on the defect, so these numbers are only for information. The atoms then move, by 8.3 amu^½ Å in mass-weighted distance, and give 2.54 eV to phonons, which is more than that, so it gives off no light. Of that relaxation, 0.25 eV is the correction for the cell's size, mostly for the ions' polarisation beyond it. The motion and its forces are only those within the cell. By the forces that set off that motion, the phonons' mean energy is 10 meV, and so the Huang–Rhys factor is 261. The two states' parabolas cross 0.00 eV up, which is the classical barrier to capture without light. Any error in HSE06's gap passes into these energies. This capture is at the level (0/−1), 2.32 eV above the valence-band top and 2.39 eV below the conduction-band bottom. That isn't among the levels above, since the state at a charge of −1 misses being stable by 0.13 eV where it comes nearest. In that state, with one unpaired electron and 69% of the atoms' spin on one O, one O atom nearby moves 1.7 Å, and then has 1 O at 1.36 Å.", "The closed shell at a charge of −2 came out unstable beside a stable open one, from whose structure it wasn't started. So a lower form or spin of it may have been missed, and its energy and levels aren't settled. That charge may be the lowest in mid-gap, so the energy there isn't settled.", "These numbers aren't settled, and are only for information. The charges that came out stable are +4, +3, +2, 0, −3 and −4. With the Fermi level at the valence-band top, the formation energy came out at 10.78 eV at a charge of −2. Counted from the valence-band top, the runs put the level (0/−3) at 2.19 eV. In mid-gap the formation energy came out at 5.57 eV.", "O₂ is taken as no richer than at 1000 K and 1 bar, and all else is at 0 K. With the Fermi level less than 0.93 eV below the conduction-band bottom its energy is below zero, so it would form until it had pushed the Fermi level back.", "The level (+4/+3) lies inside r²SCAN's own valence band, and would leave the gap if it moved with that edge to HSE06's. By this method, the last hole at a charge of +4 is bound hardly more deeply, if at all, than one that traps itself in the perfect crystal, which gains 1.05 eV with its self-interaction avoided. So it may belong or pass to the host, and that charge may not be stable. Its structure at a charge of +4 isn't described here, and may differ by bonds that are broken or made. Only the nearest neighbours are listed, so longer bonds may be left out. In such a compound of Ta, HSE06's gap may be too wide as well as too narrow, and the levels' depths err with it. The edges' error also passes into the formation energies of charged states, and of those with a shallow or localised carrier."], "on_the_method": {"known_error": "This sort of defect wasn't checked systematically, but donors' levels deeper than 0.1 eV were 0.4 eV from measured ones on average, and anion vacancies' 0.6 eV; formation energies were 0.5 eV off for Schottky and Frenkel pairs, nearly all in halides, and a like calculation of neutral oxygen vacancies was 0.8 eV off."}}, "run_times": {"this_property": ["Our DFT code, HSE06 single point (39 atoms, 3×3×3 k-mesh): 2.5 min on 16 vCPUs (AMD EPYC).", "Our DFT code, r²SCAN single point with band energies (39 atoms, 4×4×4 k-mesh, bands at 4 k-points): 16 s on 16 vCPUs (AMD EPYC).", "Our DFT code, r²SCAN DFPT Γ-point phonons, permittivity and Born charges with their ground state (39 atoms, 3×3×3 k-mesh, further k-points of its own for the field's response): 2.7 min on 16 vCPUs (AMD EPYC).", "pydefect, finite-size charge corrections, 65 runs: 2 to 5 s each on 4 vCPUs, summing to 3.0 min.", "Our DFT code, r²SCAN relaxation of a supercell's atoms, to compare its spins (116 atoms, 1 k-point, 4 steps): 4.3 min on 4 vCPUs (Intel Xeon).", "Our DFT code, r²SCAN relaxation of a supercell's atoms, to compare its spins (116 atoms, 1 k-point, spin-polarised, 9 steps): 12 min on 16 vCPUs (Intel Xeon).", "Its runs, timed or not, include those on the perfect crystal, and any on an element, but not those behind its hull of competing phases."]}}